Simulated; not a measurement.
{"formula": "RbPuF6", "space_group": "R-3", "property": "effective masses", "method": {"name": "r²SCAN without spin–orbit coupling or phonons, as the bare bands' conductivity masses, averaged over each edge's carriers at 300 K", "program": "The DFT code and BoltzTraP2 26.3.1"}, "notes": ["A carrier's mass is the harmonic mean over directions.", "The distance to the next band is the least at one k-point, among the states within 0.1 eV of the edge.", "A density-of-states mass is that of one band with both spins which would hold as many carriers.", "The moments are held in their order, which a real crystal may have lost at 300 K. Another order, even of nearly the same energy, can halve or double a heavy mass.", "Values are capped at 50 mₑ. A heavier mass is only rough, and the interpolation's noise can make it far too light.", "In reality an actinide's 5f bands are much changed by spin–orbit coupling and by correlation, which are left out, so the figures for any edge that is made of them are only a rough guide.", "Coordinates of k are in the reciprocal axes of the conventional cell.", "The remaining notes are on the crystal's structure and ground state.", "A partly filled 5f shell has several states in r²SCAN, and a calculation can end in one that is up to 0.1 eV per atom above the lowest, with another gap and another ranking of the magnetic orders.", "r²SCAN puts the filled 5f levels of plutonium too high and the empty ones too low, so the real gap may be much wider than r²SCAN's, as it was by 1.5 to 2 eV in our tests of three dioxides.", "r²SCAN can choose the wrong magnetic order, or give one to a crystal that really has none."], "caution": "Some of these results are doubtful; see the notes after them.", "values": {"electron_mass_mₑ": "over 50", "electron_masses_by_direction_mₑ": {"in the ab plane": "over 50", "along c": "over 50"}, "electron_density_of_states_mass_mₑ": 37, "effective_density_of_conduction_states_at_300_K_per_cm3": 5.6e+21, "conduction_bottom_at": "zone-boundary point k = (0, 1, 0.5)", "distance_to_the_next_conduction_band_of_its_spin_eV": 0.63, "distance_to_the_conduction_bottom_of_the_other_spin_eV": 0.33, "hole_mass_mₑ": "over 50", "hole_masses_by_direction_mₑ": {"in the ab plane": 49, "along c": "over 50"}, "hole_density_of_states_mass_mₑ": 33, "effective_density_of_valence_states_at_300_K_per_cm3": 4.8e+21, "valence_top_at": "zone-boundary point k = (0.5, 0, 0.5)", "distance_to_the_next_valence_band_of_its_spin_eV": 0.0, "distance_to_the_valence_top_of_the_other_spin_eV": 1.43}, "structure": {"cell": {"a": 7.728, "c": 7.899}, "sites": [["Rb", "3a", 0, 0, 0], ["Pu", "3b", 0, 0, 0.5], ["F", "18f", 0.0513, 0.233, 0.6587]], "relaxed_in": "r²SCAN", "starting_structure": "a calculated one from the Alexandria database"}, "ground_state": {"method": "r²SCAN", "program": "dft", "energy_above_hull_meV_per_atom": 0, "magnetic_order": "ferromagnetic", "kind_of_order_is_decided_in_this_method": false}, "notes_on_the_results": {"notes": ["The conduction band comes within 0.02 eV of its bottom at the zone-boundary point k = (0.5, 0, 0.5) too.", "Electrons, whose edge lies at the zone-boundary point k = (0, 1, 0.5): 2100 mₑ in the ab plane and 2000 along c, with a harmonic mean of 2100. Their band comes within 0.02 eV of that edge at the zone-boundary point k = (0.5, 0, 0.5), where the gap counts as direct. Their density-of-states mass, that of one band with both spins which would hold as many carriers as all their valleys do, is 36.6 mₑ. At the edge's own wavevector, the next band of its spin lies 0.74 eV higher. Among the states within 0.1 eV of the edge, that vertical distance falls to about 0.63 eV. The other spin's edge lies about 0.33 eV higher.", "Holes, whose edge lies at the zone-boundary point k = (0.5, 0, 0.5): 48.8 mₑ in the ab plane and 77 along c, with a harmonic mean of 56. Their density-of-states mass, that of one band with both spins which would hold as many carriers as all their valleys do, is 33.3 mₑ. At the edge's own wavevector, the next band of its spin lies 0.10 eV lower. Among the states within 0.1 eV of the edge, that vertical distance falls to zero. The other spin's edge lies about 1.43 eV lower.", "HSE06 puts the conduction bottom near k = (0.33, 0.33, 0.5), so the electrons' masses may differ from these.", "HSE06 puts the valence top near k = (0.33, 0.33, 0.5), so the holes' masses may differ from these.", "The gap of these bands, 1.62 eV, is well under HSE06's, 3.78, so their edges may be other states than the real ones, or have other shapes.", "The remaining notes are on the crystal's structure and ground state.", "The ground state's moments on plutonium are the spins alone, without the orbital moments that spin–orbit coupling brings. The real moments on plutonium, and their order, may be quite different, or they may vanish.", "The magnetic order is undecided, since the lowest states are too close to rank with confidence."], "on_the_method": {"known_error": "We have no test on magnets or on bands as narrow as its electrons' and holes', whose masses depend strongly on the functional, and whose real carriers often hop as small polarons."}}, "run_times": {"this_property": ["r²SCAN single point with band energies, 4 runs (8 atoms, 324 k-points, spin-polarised): from 49 s (bands at 51 k-points) to 68 s (bands at 320 k-points) on 16 vCPUs (Intel Xeon), summing to 3.9 min.", "BoltzTraP2, band interpolation and Boltzmann transport (8 atoms, 5 bands, 89 irreducible k-points): 4 s on 4 vCPUs (AMD EPYC).", "Together these used 62 vCPU-minutes."]}}